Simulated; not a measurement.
{"formula": "Ag2CuGeSe4", "space_group": "I-4", "property": "optical response and colour of a metal", "method": {"name": "r²SCAN", "program": "dft", "known_error": "In our tests on 21 metals, its reflectance near 633 nm missed the measured one by 4 percentage points in the median, but by 19 to 28 in copper, TiN and AuAl₂, and in an earlier test by 38 in VN."}, "notes": ["The spectrum is that of independent particles, without local fields or spin–orbit coupling. The free electrons' damping isn't calculated, but taken as 0.1 eV. The transitions between bands are smeared by 0.1 eV, and their lifetimes, which would smooth peaks and dips, are left out.", "A reflectance is a flat surface's at normal incidence, and the colour is that of its mirror reflection in daylight. They and ε are means over polarisations. The film is free-standing and has that mean ε, and the sunlight is AM1.5G. The sphere is far smaller than the wavelength, and a value for a range is a mean over photon energy. The dip is the lowest clear local minimum from 390 to 750 nm, and its place is only rough.", "r²SCAN puts the filled d bands of Ag too high, so any transitions from them begin too low, in a true metal by some tenths of an eV.", "The lowest plasmon is taken as the first energy at which ε₁ rises through zero with an ε₂ under 2, or under 5 if that zero is sharp. The strongest peak of energy loss can lie far higher. Over 8 eV ε₁ often grazes zero, so the plasmon can be many eV wide, and another zero could have counted. Its energy hasn't been tested against measurement."], "values": {"unscreened_plasma_energy_of_free_electrons_eV": 2.38, "least_unscreened_plasma_energy_over_polarisations_eV": 2.3, "polarisation_of_plasmon_and_onset": "none, as they are those of the mean ε", "lowest_plasmon_eV": 15.49, "interband_onset_eV": null, "reflectance_percent": {"450 nm": 20, "550 nm": 23, "633 nm": 23, "650 nm": 24}, "permittivity_at_633_nm": {"ε1": 5.5, "ε2": 4.4}, "dip_in_reflectance": {"wavelength_nm": 500, "reflectance_percent": 19}, "interband_ε2": {"0.5 eV": 20, "0.75 eV": 9.7, "1 eV": 5.6, "1.25 eV": 2.5, "1.5 eV": 1.3, "2 eV": 4.2, "3 eV": 3.5, "5 eV": 6.9}, "colour_CIELAB": {"L*": 54, "a*": 2, "b*": 3, "C*": 3}, "sunlight_absorbed_by_an_opaque_piece_percent": 71, "daylight_through_a_10_nm_film_percent": 64, "width_of_hyperbolic_range_eV": 0.0, "absorption_of_a_small_sphere_in_water_um2_per_um3": {"400 to 700 nm": 9.5, "700 to 1350 nm": 13}, "mean_interband_ε2_from_800_to_2500_nm": 6.7}, "structure": {"cell": {"a": 5.906, "c": 11.005}, "sites": [["Ag", "2a", 0, 0, 0], ["Ag", "2c", 0, 0.5, 0.25], ["Cu", "2b", 0, 0, 0.5], ["Ge", "2d", 0, 0.5, 0.75], ["Se", "8g", 0.2162, 0.2512, 0.6235]], "relaxed_in": "r²SCAN", "starting_structure": "a calculated one from the Alexandria database"}, "ground_state": {"method": "r²SCAN", "program": "dft", "energy_above_hull_meV_per_atom": 19, "magnetic_order": "none"}, "notes_on_the_results": {"notes": ["The free electrons' plasma energy is 2.38 eV (2.4 across c and 2.3 along c). The mean ε₁ first rises through zero at 1.28 eV, but with an ε₂ of 2.5 that is too damped to count as a plasmon. With such a loss a zero counts only if its width is under a fifth of its energy, and this one's width is 0.33 eV. The lowest zero that is sharp, or has little loss, is the plasmon at 15.49 eV. By axis, the lowest plasmons are: none under 8 eV (a zero at 1.29 eV is too damped) across c and 1.27 eV along c.", "Up to 8 eV, the mean ε₂ of the transitions between bands has local peaks of 4.2 at 2.2 eV, 7.6 at 4.6 eV and 7.2 at 7.0 eV. It is already over 1 at 0.3 eV, the lowest energy that is looked at, so no onset is given. A clear window, in which it stays under 1 just above the plasmon, is looked for only where the plasmon lies under 5 eV.", "Between 0.5 and 5 eV, a small sphere of it in water absorbs with its most prominent peak at 1.14 eV, where its cross-section for each volume is 27 μm² per μm³ and ε is −2.4 + 3.5i for the polarisation that absorbs most. By 5 eV that cross-section has risen further, to 40. The sphere's plasmon needs ε₁ near −3.5 and a small ε₂.", "From 7.38 eV to 7.54 eV, ε₁ is negative for one polarisation and positive for another, and that is the widest of several such stretches. But to count as hyperbolic it has to be larger in size than ε₂ in both, and no such range is 0.05 eV wide. Within that stretch it comes nearest at 7.48 eV, where ε is −0.21 + 5.6i across c and 0.74 + 6.3i along c."]}, "run_times": {"this_property": ["r²SCAN single point with independent-particle optics (8 atoms, 432 k-points, 122 bands, k·p interpolation between the k-points): 2.0 min on 4 vCPUs (AMD EPYC)."]}}